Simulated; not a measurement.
{"formula": "CaAl2O4", "space_group": "P2_1/c", "property": "point defect", "of": {"defect": "Ho on Ca's site", "site": ["Ca", "4e", 0.4653, 0.2413, 0.1461]}, "method": {"name": "r²SCAN supercell at one k-point, searched from several starting structures in PBEsol, relaxed in VASP, given its energies by single points in our DFT code, corrected for its size, and set against HSE06's band edges, with the 4f electrons of Ho held in the core, as many as Ho³⁺ has", "program": "VASP 6.6.1 for the supercells' structures, with our DFT code for their energies, our DFT code for the band edges and the permittivity, and pydefect 0.10.1 for the correction", "known_error": "This sort of defect wasn't checked systematically, but donors' levels deeper than 0.1 eV were 0.4 eV from measured ones on average, and anion vacancies' 0.6 eV; any level at which the 4f shell of Ho gains or loses an electron is missing, and so is any charge that needs one; formation energies were 0.5 eV off for Schottky and Frenkel pairs, nearly all in halides, and a like calculation of neutral oxygen vacancies was 0.8 eV off. All those tests but the oxygen vacancies' had VASP's energies for the supercells, and not our DFT code's. The cells weren't relaxed again in our DFT code, which would usually change the energies only slightly. A capture's relaxation and emission peak are more sensitive to that."}, "notes": ["The remaining notes are on the crystal's structure and ground state.", "The measured crystal that matches it was made under high pressure, and may be only metastable at normal pressure.", "A real form can lie above another if it is made at high pressure or temperature. DFT can also misrank two forms, as r²SCAN puts rutile above anatase, and hcp Co above bcc.", "The gap in r²SCAN is typically 20 to 30% too narrow, by our tests."], "caution": "Some of these results are doubtful; see the notes after them.", "structure": {"cell": {"a": 7.937, "b": 8.604, "c": 10.274, "beta": 94.99}, "sites": [["Ca", "4e", 0.0008, 0.2141, 0.128], ["Ca", "4e", 0.4653, 0.2413, 0.1461], ["Al", "4e", 0.1787, 0.5559, 0.1388], ["Al", "4e", 0.2255, 0.0591, 0.3682], ["Al", "4e", 0.2934, 0.6081, 0.6162], ["Al", "4e", 0.304, 0.0976, 0.8901], ["O", "4e", 0.0212, 0.5156, 0.8301], ["O", "4e", 0.151, 0.7424, 0.0726], ["O", "4e", 0.2147, 0.0654, 0.0393], ["O", "4e", 0.23, 0.2442, 0.2921], ["O", "4e", 0.2712, 0.0777, 0.5376], ["O", "4e", 0.2844, 0.5752, 0.2974], ["O", "4e", 0.3495, 0.5665, 0.7824], ["O", "4e", 0.4886, 0.6578, 0.5612]], "relaxed_in": "r²SCAN", "starting_structure": "a measured one from the Crystallography Open Database"}, "values": {"host_band_gap_eV": 6.26, "stable_charges": [1, 0], "further_charges_may_be_stable": true, "transition_levels": [{"charges": "+1/0", "above_valence_band_eV": 5.82, "below_conduction_band_eV": 0.44, "kind": "electron localised at the defect"}], "formation_energy_with_fermi_level_at_valence_band_top_eV": {"+1": -3.97, "0": 1.84, "-1": 8.55}, "formation_energy_with_fermi_level_in_mid_gap_eV": -0.84, "growth_for_these_energies": {"favours_the_defect": "most", "chemical_potentials_from_elements_at_0_K_eV": {"Ho": -1.93, "Ca": -1.09}, "in_equilibrium_with": ["elemental Al", "solid Ho₃Al₅O₁₂ from the Materials Project"]}, "unpaired_electrons_outside_4f_shells": {"+1": 0, "0": 1}, "capture_of_a_carrier": {"charge_before": 0, "captures": "hole", "zero_phonon_line_eV": 5.82, "relaxation_energy_eV": 1.81, "mean_phonon_energy_meV": 62, "huang_rhys_factor": 29.3, "classical_barrier_to_nonradiative_capture_eV": 2.21, "emission_peak_if_radiative_eV": 4.01, "emission_width_at_300_K_eV": 0.86}}, "ground_state": {"method": "r²SCAN", "program": "our DFT code", "energy_above_hull_meV_per_atom": 10, "magnetic_order": "none"}, "notes_on_the_results": {"notes": ["Charges from +1 to −1 were calculated, in a supercell of 112 atoms whose images lie 11.7 Å apart. There, at one mean-value k-point, away from Γ, VASP relaxed ten defect structures with PBEsol, and then, with r²SCAN, the best at each charge that the defect held. A relaxation stops, often at its first step in the second functional, once it is predicted to gain under 4 meV more in the first or 8 meV in the second, and that gain is counted. One that runs out of steps may have up to 50 meV left. The size correction (after Kumagai and Oba) uses a static permittivity of 7.9 to 11.0 by axis. Of two sites it is on the one that is lowest at a charge of +1, by 0.23 eV in PBEsol. Its other charges were started only there, and on another site its levels may differ.", "Aligned by the mean electrostatic potential, HSE06's valence-band top lies 0.82 eV below r²SCAN's, and its conduction-band bottom 0.19 eV above r²SCAN's, whose gap is 5.26 eV with the supercell's settings. Unless it is said below, a deep level stays put while those edges move, so its depth changes by that edge's shift.", "The formation energies and levels are from single points in our DFT code with r²SCAN, at the same k-point, on the structures that VASP relaxed: the perfect cell's and the defect's at charges of +1 and −1, and also as the trapped electron distorts it. The elements' energies are our DFT code's too, as the chemical potentials are. The structures, the spins, the orbitals that decide which states count and the relaxation that follows a capture are VASP's. So are r²SCAN's own gap and band edges above, and the energy by which the perfect crystal traps a carrier, which therefore compares only roughly with the energies here. Our DFT code holds the 4f electrons of Ho in the core too, with an f projector that was set by agreement with VASP.", "At the level (+1/0) the electron is localised on a single Ho (one with 8 O neighbours). Its energy is taken from the orbital that it fills, in the distorted cell with that orbital empty, since r²SCAN would spread it out, and moves with the conduction-band bottom from r²SCAN to HSE06. It isn't known whether the defect can turn negative, since no starting structure put a second electron into the first one's distortion.", "At a charge of +1, it has 6 O at 2.25 to 2.52 Å, where Ca had 6 O at 2.29 to 2.66 Å. At a charge of 0 the defect has the localised electron. 54% of its orbital is on one Ho, with 23% in all on three O nearby. The Ho's 8 bonds to O, of 2.25 to 2.96 Å, change by between −0.03 and +0.41 Å.", "At a charge of −1 it or the atoms near it can rearrange, but the best such structure that was found misses being stable by 0.45 eV where it comes nearest: it has 5 O at 2.18 to 2.84 Å, where Ca had 6 O at 2.29 to 2.66 Å (of which 1 O is now 2.86 Å away), and lies 0.5 Å off the site.", "At a charge of 0 the defect can capture a hole from the valence-band top, which frees 5.82 eV. The atoms then move, by 4.2 amu^½ Å in mass-weighted distance, and give 1.81 eV to phonons, so the emission peaks at 4.01 eV. Of that relaxation, 0.42 eV is the correction for the cell's size, mostly for the ions' polarisation beyond it. The motion and its forces are only those within the cell. By the forces that set off that motion, the phonons' mean energy is 62 meV, and so the Huang–Rhys factor is 29. That makes the band 0.79 eV wide at half its height in the cold, and 0.86 eV at 300 K. The two states' parabolas cross 2.2 eV up, which is the classical barrier to capture without light. Any error in HSE06's gap passes into these energies. Stiff modes rule the phonons' mean energy, so the Huang–Rhys factor is a lower bound. This isn't the light of a transition within Ho's own d or f shells, which wasn't calculated. The hole is taken from its band's edge, though by this method it first traps itself in this crystal, by 1.37 eV, which would lower the zero-phonon line by as much. In our tests in GaN, this method's emission peaks were 0.15 to 0.9 eV too low.", "The 4f electrons of Ho are held in the core, so any band edge, level or trapping that they would bring is left out. At a charge of −1 the extra electrons spread widely from each of the search's usual starting structures that settled in PBEsol, whose conduction band lies too low. So four distorted starting structures were relaxed again at a k-point where that band lies 0.62 eV higher. The lowest structure that kept those electrons localised was relaxed in r²SCAN at the usual k-point, and kept them there too.", "O₂ is taken as no richer than at 1000 K and 1 bar, and all else is at 0 K. With the Fermi level less than 3.97 eV above the valence-band top its energy is below zero, so it would form until it had pushed the Fermi level back.", "Only the nearest neighbours are listed, so longer bonds may be left out. HSE06 often makes so wide a gap too narrow, by a few tenths of an eV or, in the widest, by over 2 eV, so levels may lie further from one edge or both than is given, and one just inside the true gap may be missed. The edges' error also passes into the formation energies of charged states, and of those with a shallow or localised carrier.", "The remaining notes are on the crystal's structure and ground state.", "The crystal lies 10 meV per atom above another structure of this formula, one from the Materials Project in space group P2_1/m."]}, "run_times": {"this_property": ["Our DFT code, r²SCAN single point, 4 runs: from 10 s (56 atoms, 18 k-points) to 11 s (112 atoms, 1 k-point, charged cell) on 16 vCPUs, summing to 43 s.", "Our DFT code, r²SCAN single point (112 atoms, 1 k-point): 77 s on 4 vCPUs (Intel Xeon).", "Our DFT code, HSE06 single point with band energies (56 atoms, 8 k-points, bands at 2 k-points): 3.9 min on 16 vCPUs (AMD EPYC).", "Our DFT code, r²SCAN single point with band energies (56 atoms, 36 k-points, bands at 4 k-points): 15 s on 16 vCPUs (AMD EPYC).", "Our DFT code, r²SCAN single point with band energies (56 atoms, 36 k-points, bands at 12 k-points): 77 s on 4 vCPUs (Intel Xeon).", "Our DFT code, r²SCAN DFPT Γ-point phonons, permittivity and Born charges with their ground state (56 atoms, 18 k-points, further k-points of its own for the field's response): 2.3 min on 16 vCPUs (AMD EPYC).", "pydefect, finite-size charge corrections, 14 runs: 2 to 4 s each on 4 vCPUs, summing to 41 s.", "Its runs, timed or not, include those on the perfect crystal, and any on an element, but not those behind its hull of competing phases."]}}